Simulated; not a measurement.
{"formula": "NiC2O4", "space_group": "P2_1/c", "property": "relaxed structure and formation energy", "method": {"name": "r²SCAN+U (U = 2.4 eV on Ni)", "program": "dft", "known_error": "On oxides and halides with a U in our tests, it missed measured formation enthalpies by 0.03 eV per atom and volumes by 1% on average. Its competing phases and elements may have used any of our builds. Put on one zero, their energies agreed within 0.13 meV per atom in nine of ten, but about one magnetic run in fifty ended in another state."}, "notes": ["A learned potential took the relaxation's first steps, and DFT finished it. No distortion of lower symmetry was looked for, except any that an order of spins or orbitals brings, so the crystal may be unstable against one.", "The hull is built from a list of measured and predicted phases of these elements, in the same method. Most of those were relaxed by a learned potential and then loosely by DFT, which in a few left the potential's cell as it was.", "The energies of the metals with a U, and of O₂, F₂ and Cl₂, each have a shift that is fitted to measured formation enthalpies.", "A label such as O1 counts that element's sites, in the structure's order.", "The formation energy is relative to Ni's fitted energy, graphite and O₂'s fitted energy.", "Our list of phases has no other structure of this formula, so none was compared.", "Its gap is called direct or indirect in the zone of the magnetic cell, which is twice as large as the crystal's primitive cell and folds its bands.", "In our tests on oxides of divalent Mn or Ni, the gap in r²SCAN with a U was mostly too narrow, by up to 1.8 eV.", "r²SCAN+U can choose the wrong magnetic order, or give one to a crystal that really has none."], "values": {"formation_energy_eV_per_atom": -1.302, "energy_above_hull_meV_per_atom": 88, "band_gap_eV": 3.81, "gap_is_direct": false, "least_direct_gap_eV": 3.96, "density_g_per_cm3": 3.54, "volume_Å3_per_atom": 9.83, "magnetic_order": "antiferromagnetic", "kind_of_order_is_decided_in_this_method": true, "net_moment_μB_per_formula_unit": 0.0, "dimensions_of_bonding": 3, "is_polar": false, "nearest_neighbours_Å": {"C–O": 1.25, "Ni–O": 1.98}, "neighbours": {"Ni": "6 O (2 at 1.98, 2 at 2.11 and 2 at 2.21 Å) [NiO₆ octahedron, uneven bonds, angles 82 to 98°]", "C": "2 O at 1.25 and 1.27 Å (126° apart) and 1 C at 1.54 Å", "O1": "1 C at 1.27 Å and 2 Ni at 2.11 and 2.21 Å", "O2": "1 C at 1.25 Å and 1 Ni at 1.98 Å (C–O–Ni 114°)"}, "shortest_distances_of_other_pairs_Å": {"Ni–Ni": 3.9}, "lowest_mixture_of_other_formulas": [{"formula": "NiCO3", "space_group": "R-3c", "share_of_atoms": 0.714, "formation_energy_eV_per_atom": -1.506, "structure_is_from": "the Materials Project"}, {"formula": "CO2", "space_group": "Pa-3", "share_of_atoms": 0.214, "formation_energy_eV_per_atom": -1.463, "structure_is_from": "the Materials Project"}, {"formula": "C", "share_of_atoms": 0.071}], "energy_above_that_mixture_meV_per_atom": 88}, "measured": ["Measured: formation enthalpy -855.1 kJ/mol (powder).", "Measured: formation enthalpy -857.1 kJ/mol (National Bureau of Standards tables' recommended value).", "Measured: formation enthalpy -855.1 kJ/mol, or -1.266 eV/atom (powder)."], "structure": {"cell": {"a": 5.306, "b": 4.984, "c": 6.007, "beta": 119.98}, "sites": [["Ni", "2a", 0, 0, 0], ["C", "4e", 0.4547, 0.122, 0.91], ["O", "4e", 0.197, 0.2074, 0.8194], ["O", "4e", 0.3572, 0.7195, 0.6331]], "relaxed_in": "r²SCAN+U (U = 2.4 eV on Ni)", "before_relaxation": {"source": "a calculated one from the Materials Project", "space_group": "P2_1/c", "cell": {"a": 5.364, "b": 5.087, "c": 6.047, "beta": 120.19}, "sites": [["Ni", "2a", 0, 0, 0], ["C", "4e", 0.4549, 0.1205, 0.9108], ["O", "4e", 0.1988, 0.2074, 0.8214], ["O", "4e", 0.3576, 0.7157, 0.6337]]}}, "notes_on_the_results": {"notes": ["Through its 6 O, Ni shares corners with 4 Ni (Ni–O–Ni 129°). That count leaves out C.", "The relaxed crystal is itself among the listed phases, one from the Materials Project, and the Materials Project or the COD lists a sample in its space group.", "Occupations of the d shells' natural orbitals, out of 1 for each spin, with U = 2.4 eV on Ni: Ni, majority 1.00 × 4, 0.99 and minority 1.00 × 2, 0.99, 0.15, 0.10."]}, "run_times": {"relaxation_and_ground_state": ["r²SCAN+U single point, 11 runs (spin-polarised): from 6 s (28 atoms, 36 k-points, light settings) to 38 s (28 atoms, 144 k-points) on 16 vCPUs, summing to 2.1 min.", "r²SCAN+U single point, 8 runs (14 atoms): from 8 s (72 k-points, light settings) to 53 s (288 k-points, spin-polarised) on 4 vCPUs, summing to 2.1 min.", "r²SCAN+U relaxation (14 atoms, 72 k-points, spin-polarised, 6 steps): 20 s on 16 vCPUs (Intel Xeon).", "r²SCAN+U single point with band energies, 3 runs (28 atoms, 144 k-points, spin-polarised): from 37 s (bands at 27 k-points) to 2.1 min (bands at 93 k-points) on 16 vCPUs (Intel Xeon), summing to 3.5 min.", "Together these used 1.7 vCPU-hours."]}}